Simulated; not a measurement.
{"formula": "KSbCl4", "space_group": "C2/c", "property": "spin–orbit splittings at the band edges", "method": {"name": "r²SCAN with spin–orbit coupling", "program": "dft", "known_error": "In our tests on 11 semiconductors with no atom heavier than tellurium, r²SCAN's split-off energies were typically 5% under the measured ones (in Carrier and Wei, arXiv:cond-mat/0403409), while its gaps are usually too narrow, and its spin splittings have had only one test against measurement (Sakano et al., arXiv:1205.3005)."}, "notes": ["The bands, and so the gap, were made self-consistent with spin–orbit coupling, with no atom moved.", "The crystal has an inversion, which with time reversal keeps every level twofold, so no band's spins are split.", "Coordinates of k are in the reciprocal axes of the conventional cell.", "The remaining notes are on the crystal's structure and ground state.", "The gap of a halide in r²SCAN+rVV10 is typically 25 to 35% too narrow, by our tests."], "caution": "The crystal's structure or ground state is in some doubt; see the notes after the results.", "structure": {"cell": {"a": 8.919, "b": 13.855, "c": 6.447, "beta": 117.79}, "sites": [["K", "4e", 0, 0.1193, 0.25], ["Sb", "4e", 0, 0.4387, 0.25], ["Cl", "8f", 0.2794, 0.4292, 0.2103], ["Cl", "8f", 0.1087, 0.3208, 0.5586]], "relaxed_in": "r²SCAN+rVV10", "starting_structure": "a calculated one from the Alexandria database"}, "values": {"r²SCAN_gap_without_the_coupling_eV": 2.99, "r²SCAN_gap_with_the_coupling_eV": 2.95, "valence_top_at": "near k = (0.5, 0.04, 0.17)", "conduction_bottom_at": "near k = (0.58, 0, 0.08)", "valence_spin_splitting_meV": 0, "valence_spin_splitting_coefficient_α_eV_Å": 0, "conduction_spin_splitting_meV": 0, "conduction_spin_splitting_coefficient_α_eV_Å": 0}, "ground_state": {"method": "r²SCAN+rVV10", "program": "dft", "energy_above_hull_meV_per_atom": 25, "magnetic_order": "none"}, "notes_on_the_results": {"notes": ["Without the coupling, neither edge is a threefold level that lies clear of the other bands, so no split-off energy is given.", "The remaining notes are on the crystal's structure and ground state.", "The crystal's relaxation moved far from the starting structure."]}, "run_times": {"this_property": ["r²SCAN single point, 2 runs (12 atoms): 13 s (36 k-points) and 26 s (105 k-points) on 4 vCPUs (AMD EPYC).", "r²SCAN single point with band energies, 2 runs (12 atoms, 36 k-points): 10 s (bands at 91 k-points) and 10 s (bands at 50 k-points) on 16 vCPUs.", "r²SCAN single point with band energies (12 atoms, 36 k-points, bands at 17 k-points): 10 s on 4 vCPUs (AMD EPYC).", "r²SCAN+SOC single point with band energies (12 atoms, 36 k-points, with a search for the band edges over many further k-points): 12 s on 16 vCPUs (AMD EPYC).", "Together these used 12 vCPU-minutes."]}}